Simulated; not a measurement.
{"formula": "LiCaSb", "space_group": "Pnma", "property": "effective masses", "method": {"name": "r²SCAN without spin–orbit coupling or phonons, as the bare bands' conductivity masses, averaged over each edge's carriers at 300 K", "program": "The DFT code and BoltzTraP2 26.3.1", "known_error": "In our tests against HSE06 with spin–orbit coupling, r²SCAN's mean masses were 8% off for the electrons of 12 semiconductors and 13% off for the holes of nine, which were mostly too light."}, "notes": ["A carrier's mass is the harmonic mean over directions.", "The distance to the next band is the least at one k-point, among the states within 0.1 eV of the edge.", "Spin–orbit coupling on its heavy atoms can change the masses markedly.", "The remaining notes are on the crystal's structure and ground state.", "With spin–orbit coupling a gap in r²SCAN is usually too narrow, so it needn't be nearer the real one than the gap without."], "caution": "The crystal's structure or ground state is in some doubt; see the notes after the results.", "values": {"electron_mass_mₑ": 0.51, "electron_masses_by_direction_mₑ": {"along b": 0.29, "along c": 0.65, "along a": 1.1}, "electron_density_of_states_mass_mₑ": 1.0, "effective_density_of_conduction_states_at_300_K_per_cm3": 2.7e+19, "conduction_bottom_at": "Γ", "distance_to_the_next_conduction_band_eV": 0.0, "hole_mass_mₑ": 0.31, "hole_masses_by_direction_mₑ": {"along a": 0.16, "along c": 0.52, "along b": 0.71}, "hole_density_of_states_mass_mₑ": 0.37, "effective_density_of_valence_states_at_300_K_per_cm3": 5.5e+18, "valence_top_at": "Γ", "distance_to_the_next_valence_band_eV": 0.11}, "structure": {"cell": {"a": 7.657, "b": 4.626, "c": 8.321}, "sites": [["Li", "4c", 0.1507, 0.25, 0.0721], ["Ca", "4c", 0.0106, 0.25, 0.7023], ["Sb", "4c", 0.2685, 0.25, 0.4002]], "relaxed_in": "r²SCAN", "starting_structure": "a calculated one from the Materials Project"}, "ground_state": {"method": "r²SCAN", "program": "dft", "energy_above_hull_meV_per_atom": 0, "magnetic_order": "none"}, "notes_on_the_results": {"notes": ["The remaining notes are on the crystal's structure and ground state.", "Without spin–orbit coupling, a narrow gap in r²SCAN of a compound of Sb, Te, Hg or Tl can be too wide as well as too narrow."]}, "run_times": {"this_property": ["r²SCAN single point with band energies (12 atoms, 45 k-points, bands at 45 k-points): 40 s on 4 vCPUs (Intel Xeon).", "r²SCAN single point with band energies, 5 runs (12 atoms, 45 k-points): from 10 s (bands at 179 k-points) to 14 s (bands at 320 k-points) on 16 vCPUs (AMD EPYC), summing to 58 s.", "BoltzTraP2, band interpolation and Boltzmann transport (12 atoms, 5 bands, 699 irreducible k-points): 20 s on 4 vCPUs (Intel Xeon).", "Together these used 19 vCPU-minutes."]}}